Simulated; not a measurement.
{"series": "decomposition of an adsorbed fragment, as the reaction changes (crystal: Ge; face: (001)-2×1; cover of the other sites: none; site: the two atoms of one dimer; other atom's group: H; strain: strained by +1.5% in its plane)", "what_changes": "the reaction", "about": "These values are gathered from the members' own records, and the series may have further members that aren't given here. A pair of members is compared in the methods that have both. The methods disagree on it if two put it in opposite orders, each by more than any stated margin, and it's otherwise too close to tell if one is within that margin. Signs are counted likewise. A percentage is null where the mean size is within the margin. Agreement between methods doesn't show that they're right.", "quantities": [{"quantity": "the barrier from the lowest earlier minimum on the surface to the saddle, in eV", "methods_and_checks": ["Plane-wave PAW DFT on slabs in the DFT code, with no zero-point terms. A learned potential proposed the structures, r²SCAN+rVV10 converged them, and any other method is a single point on those. This sort of step missed our check against measurements. Against a barrier that we estimated from the measured lifetime of SiH₃ on Si(001) and an assumed prefactor, with zero-point terms added and the lowest of our mechanisms, r²SCAN+rVV10 was 0.34 eV too low (36% of its size). On the same structures the error was 0.34 eV (37%) in HSE06-D3(BJ), 0.53 eV (56%) in rev-vdW-DF2, 0.40 eV (43%) in RPBE. RPBE has no dispersion term, so can put a state that dispersion binds, as it does a large adsorbed molecule, far too high. The methods' agreement is therefore also counted without it."], "members": [{"member": "BH₂* → BH* + H*, at the two atoms of one dimer (Ge–BH₂ and Ge–H)", "note": "Its own record lists a doubt.", "r²SCAN+rVV10": 1.72, "HSE06-D3(BJ)": 1.85, "rev-vdW-DF2": 1.61, "RPBE": 1.71}, {"member": "GeH₃* → GeH₂* + H*, at the two atoms of one dimer (Ge–GeH₃ and Ge–H)", "note": "No path was found."}, {"member": "PH₂* → PH* + H*, at the two atoms of one dimer (Ge–PH₂ and Ge–H)", "note": "Its own record lists a doubt. In one of its states a bare dimer is flat, and the methods disagree on what that costs.", "r²SCAN+rVV10": 1.22, "HSE06-D3(BJ)": 1.4, "rev-vdW-DF2": 1.36, "RPBE": 1.41}, {"member": "SiH₃* → SiH₂* + H*, at the two atoms of one dimer (Ge–SiH₃ and Ge–H)", "note": "Only a part of the step has a saddle."}], "agreement": {"margin": 0.03, "all methods but RPBE": {"on_each_member's_sign": {"agree": 2, "disagree": 0}, "on_each_pair's_order": {"agree": 1, "disagree": 0}}, "all methods": {"on_each_member's_sign": {"agree": 2, "disagree": 0}, "on_each_pair's_order": {"agree": 1, "disagree": 0}}, "HSE06-D3(BJ) against r²SCAN+rVV10": {"on_each_member's_sign": {"agree": 2, "disagree": 0}, "on_each_pair's_order": {"agree": 1, "disagree": 0}, "mean_difference": 0.155, "mean_absolute_difference_as_percent_of_the_mean_size": 10.5, "mean_absolute_difference_in_changes_between_members_as_percent_of_their_mean_size": 10.0}, "rev-vdW-DF2 against r²SCAN+rVV10": {"on_each_member's_sign": {"agree": 2, "disagree": 0}, "on_each_pair's_order": {"agree": 1, "disagree": 0}, "mean_difference": 0.015, "mean_absolute_difference_as_percent_of_the_mean_size": 8.5, "mean_absolute_difference_in_changes_between_members_as_percent_of_their_mean_size": 50.0}, "RPBE against r²SCAN+rVV10": {"on_each_member's_sign": {"agree": 2, "disagree": 0}, "on_each_pair's_order": {"agree": 1, "disagree": 0}, "mean_difference": 0.09, "mean_absolute_difference_as_percent_of_the_mean_size": 6.8, "mean_absolute_difference_in_changes_between_members_as_percent_of_their_mean_size": 40.0}}}, {"quantity": "the largest rise on the whole way from the reactants to the products, any desorption included, in eV", "methods_and_checks": ["Plane-wave PAW DFT on slabs in the DFT code, with no zero-point terms. A learned potential proposed the structures, r²SCAN+rVV10 converged them, and any other method is a single point on those. This sort of step missed our check against measurements. Against a barrier that we estimated from the measured lifetime of SiH₃ on Si(001) and an assumed prefactor, with zero-point terms added and the lowest of our mechanisms, r²SCAN+rVV10 was 0.34 eV too low (36% of its size). On the same structures the error was 0.34 eV (37%) in HSE06-D3(BJ), 0.53 eV (56%) in rev-vdW-DF2, 0.40 eV (43%) in RPBE. RPBE has no dispersion term, so can put a state that dispersion binds, as it does a large adsorbed molecule, far too high. The methods' agreement is therefore also counted without it."], "members": [{"member": "BH₂* → BH* + H*, at the two atoms of one dimer (Ge–BH₂ and Ge–H)", "note": "Its own record lists a doubt.", "r²SCAN+rVV10": 1.72, "HSE06-D3(BJ)": 1.85, "rev-vdW-DF2": 1.61, "RPBE": 1.71}, {"member": "GeH₃* → GeH₂* + H*, at the two atoms of one dimer (Ge–GeH₃ and Ge–H)", "note": "No path was found."}, {"member": "PH₂* → PH* + H*, at the two atoms of one dimer (Ge–PH₂ and Ge–H)", "note": "Its own record lists a doubt. In one of its states a bare dimer is flat, and the methods disagree on what that costs.", "r²SCAN+rVV10": 1.22, "HSE06-D3(BJ)": 1.4, "rev-vdW-DF2": 1.36, "RPBE": 1.41}, {"member": "SiH₃* → SiH₂* + H*, at the two atoms of one dimer (Ge–SiH₃ and Ge–H)", "note": "Only a part of the step has a saddle."}], "agreement": {"margin": 0.03, "all methods but RPBE": {"on_each_member's_sign": {"agree": 2, "disagree": 0}, "on_each_pair's_order": {"agree": 1, "disagree": 0}}, "all methods": {"on_each_member's_sign": {"agree": 2, "disagree": 0}, "on_each_pair's_order": {"agree": 1, "disagree": 0}}, "HSE06-D3(BJ) against r²SCAN+rVV10": {"on_each_member's_sign": {"agree": 2, "disagree": 0}, "on_each_pair's_order": {"agree": 1, "disagree": 0}, "mean_difference": 0.155, "mean_absolute_difference_as_percent_of_the_mean_size": 10.5, "mean_absolute_difference_in_changes_between_members_as_percent_of_their_mean_size": 10.0}, "rev-vdW-DF2 against r²SCAN+rVV10": {"on_each_member's_sign": {"agree": 2, "disagree": 0}, "on_each_pair's_order": {"agree": 1, "disagree": 0}, "mean_difference": 0.015, "mean_absolute_difference_as_percent_of_the_mean_size": 8.5, "mean_absolute_difference_in_changes_between_members_as_percent_of_their_mean_size": 50.0}, "RPBE against r²SCAN+rVV10": {"on_each_member's_sign": {"agree": 2, "disagree": 0}, "on_each_pair's_order": {"agree": 1, "disagree": 0}, "mean_difference": 0.09, "mean_absolute_difference_as_percent_of_the_mean_size": 6.8, "mean_absolute_difference_in_changes_between_members_as_percent_of_their_mean_size": 40.0}}}, {"quantity": "the reaction energy, in eV", "methods_and_checks": ["Plane-wave PAW DFT on slabs in the DFT code, with no zero-point terms. A learned potential proposed the structures, r²SCAN+rVV10 converged them, and any other method is a single point on those. This sort of step missed our check against measurements. Against a barrier that we estimated from the measured lifetime of SiH₃ on Si(001) and an assumed prefactor, with zero-point terms added and the lowest of our mechanisms, r²SCAN+rVV10 was 0.34 eV too low (36% of its size). On the same structures the error was 0.34 eV (37%) in HSE06-D3(BJ), 0.53 eV (56%) in rev-vdW-DF2, 0.40 eV (43%) in RPBE. RPBE has no dispersion term, so can put a state that dispersion binds, as it does a large adsorbed molecule, far too high. The methods' agreement is therefore also counted without it."], "members": [{"member": "BH₂* → BH* + H*, at the two atoms of one dimer (Ge–BH₂ and Ge–H)", "note": "Its own record lists a doubt.", "r²SCAN+rVV10": 0.01, "HSE06-D3(BJ)": 0.19, "rev-vdW-DF2": 0.23, "RPBE": 0.24}, {"member": "GeH₃* → GeH₂* + H*, at the two atoms of one dimer (Ge–GeH₃ and Ge–H)", "note": "Its own record lists a doubt.", "r²SCAN+rVV10": -0.37, "HSE06-D3(BJ)": -0.3, "rev-vdW-DF2": -0.21, "RPBE": -0.12}, {"member": "PH₂* → PH* + H*, at the two atoms of one dimer (Ge–PH₂ and Ge–H)", "note": "Its own record lists a doubt. In one of its states a bare dimer is flat, and the methods disagree on what that costs.", "r²SCAN+rVV10": -0.02, "HSE06-D3(BJ)": 0.01, "rev-vdW-DF2": 0.04, "RPBE": 0.18}, {"member": "SiH₃* → SiH₂* + H*, at the two atoms of one dimer (Ge–SiH₃ and Ge–H)", "note": "Its own record lists a doubt.", "r²SCAN+rVV10": -0.19, "HSE06-D3(BJ)": -0.12, "rev-vdW-DF2": 0.0, "RPBE": 0.08}], "agreement": {"margin": 0.03, "all methods but RPBE": {"on_each_member's_sign": {"agree": 1, "disagree": 0, "too_close_to_tell": 3}, "on_each_pair's_order": {"agree": 5, "disagree": 0, "too_close_to_tell": 1}}, "all methods": {"on_each_member's_sign": {"agree": 1, "disagree": 1, "too_close_to_tell": 2}, "on_each_pair's_order": {"agree": 5, "disagree": 0, "too_close_to_tell": 1}}, "HSE06-D3(BJ) against r²SCAN+rVV10": {"on_each_member's_sign": {"agree": 2, "disagree": 0, "too_close_to_tell": 2}, "on_each_pair's_order": {"agree": 5, "disagree": 0, "too_close_to_tell": 1}, "mean_difference": 0.0875, "mean_absolute_difference_as_percent_of_the_mean_size": 59.3, "mean_absolute_difference_in_changes_between_members_as_percent_of_their_mean_size": 34.4}, "rev-vdW-DF2 against r²SCAN+rVV10": {"on_each_member's_sign": {"agree": 1, "disagree": 0, "too_close_to_tell": 3}, "on_each_pair's_order": {"agree": 5, "disagree": 0, "too_close_to_tell": 1}, "mean_difference": 0.158, "mean_absolute_difference_as_percent_of_the_mean_size": 106.8, "mean_absolute_difference_in_changes_between_members_as_percent_of_their_mean_size": 38.9}, "RPBE against r²SCAN+rVV10": {"on_each_member's_sign": {"agree": 1, "disagree": 1, "too_close_to_tell": 2}, "on_each_pair's_order": {"agree": 5, "disagree": 0, "too_close_to_tell": 1}, "mean_difference": 0.237, "mean_absolute_difference_as_percent_of_the_mean_size": 161.0, "mean_absolute_difference_in_changes_between_members_as_percent_of_their_mean_size": 17.6}}}]}